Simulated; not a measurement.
{"property": "capture of carriers at a defect's level", "host": "α-Al₂O₃", "formula": "Al2O3", "space_group": "R-3c", "defect": "an interstitial C", "symbol": "C_i", "level": "(+2/+1)", "series": ["Capture at the levels of C_i in α-Al₂O₃", "Capture at the (+2/+1) level of C_i in α-Al₂O₃, alone and with a neighbouring defect", "Capture at the (+2/+1) level of interstitials in α-Al₂O₃", "Capture at the (+2/+1) level of interstitial C, in several hosts"], "method": "Every value is calculated by DFT, and not measured, in our plane-wave PAW DFT code. Each is under its method's name: the screened hybrid HSE06; DD-r²SCAN, which is r²SCAN with a share of 1/ε∞ = 0.322 of unscreened exact exchange; the middle-range hybrid HISS; or plain r²SCAN, whose gap is too narrow. The cell has 190 sites, on r²SCAN's lattice, with one mean-value k-point and smooth cutoffs centred on 510 eV (HSE06 and HISS) and 540 eV (DD-r²SCAN and r²SCAN). Each charge's start came from a search of many sites, shapes and spins in r²SCAN and HSE06. HSE06 relaxed those starts. To find two states that a downhill path joins, one charge's structure is then given the other charge and relaxed. Each method relaxed both states at those spins, and followed each along the line through the minima, with closed shells kept unpolarised. Lower electronic states were searched for at both minima's structures, and not at the other points. The points take a looser SCF tolerance than the default, which moved a test's energy by under 0.2 meV. Where the carrier leaves its orbital on the defect, the difference of the two curves is extended as a straight line. Levels have Kumagai and Oba's correction (Phys. Rev. B 89, 195205), and count from that method's own band edges. The ions beyond the cell are added, as a second vibration that a point charge displaces, to the relaxation energies, Huang–Rhys factors, light, barriers and cross-sections. Cross-sections follow Alkauskas, Yan and Van de Walle (Phys. Rev. B 90, 075202), on each method's anharmonic curves. All take HSE06's electron–phonon coupling with the bands within 26 meV of the edge, uncorrected for the cell's charge, and a point charge's Sommerfeld factor at HSE06's harmonic mean mass. That analysis is by our own code. There is no spin–orbit coupling, dispersion term, vibrational entropy or narrowing of the gap by vibrations.", "lab_check": {"result": "This kind missed most of the marks that were set before it was compared with measurements. Only its levels passed. The figures are HSE06's, mostly for Si, Ge and GaN, and no gate oxide or silicon nitride was checked.", "levels": "Passed in HSE06 and DD-r²SCAN, and missed in the other two. 55 of 57 were found, and missed by 0.13 eV on average (10% of the gap), and by up to 0.67. DD-r²SCAN's missed by 0.13, HISS's by 0.18 and r²SCAN's by 0.28. Differences within a host missed by 0.14 eV, which is 90% of their mean size, though those over 0.2 eV had the right sign in 93% of pairs. The only three in oxides (Ga₂O₃ and ZnO) were all about 0.4 eV too shallow (34 to 71% of their depth). HSE06's gaps of GaN and AlN are 8% too narrow, and the other hybrids' 5 to 16% too wide. Oxides' gaps may be further off.", "relaxation_energies": "Missed. 20 were too large by 0.17 eV on average (53% of the measured mean), as an offset and not a factor, and the other hybrids' were larger still. In GaN about 0.07 eV of that comes from how the measured ones are defined. Changes within a host were good to 28%, and those over 0.1 eV had the right sign in 96% of pairs. Ten phonon energies were 37% too low, largely as they leave out the ions beyond the cell.", "light": "Missed. All 16 energies were too low, by 0.45 eV on average (17%; DD-r²SCAN's missed by 12% and HISS's by 11%) and by up to 1.3 in ZnO, though changes over 0.2 eV within a host all had the right sign. Ten widths in GaN were within 11% on average, but their order was unreliable.", "cross_sections": "Missed badly. 30 of 44 got a value. The 16 that release under three times their relaxation energy were off by a median factor of 10, and by up to 10⁵. The other 14 were off by a median factor of about 6,000, and by up to 10¹⁰ or more, nearly all too low, as were all 7 at attractive centres.", "barriers": "Missed. The cross-sections' own had a value for only 11, which missed by 0.02 eV on average, or as much as their size. Of the 16 classical barriers on the curves, 8 were under 0.1 eV, and the rest were 0.12 to 2.3 eV. So a high barrier or a small cross-section here doesn't show that the real capture is slow."}, "known_error": "A random sample, of 69 levels of 25 defects, was repeated in HSE06 in a cell about twice as large, at one k-point. In gaps over 2 eV the levels moved by 0.3% of the gap on average, the relaxation energies by 1.5% of their mean and the barriers by 5% of theirs. In narrower gaps those were 1.3%, 7% and 27%, the last mostly in a few cases. Cross-sections typically moved under twofold, but at worst by over 10⁵ (in Ge). By the later, fuller set of those repeats, about one in nine distances between the minima, and one in seven Huang–Rhys factors, moved by 10% or more. Searching 26 crossings in all coordinates changed their barriers by about 20% of their mean, and lowered 5 by over 0.1 eV. In a small cell, VASP's HSE06 repeated 172 sums of the two relaxation energies to 0.3% of their mean in the wider gaps, and to 0.5% in the narrower. In one more it ended in another electronic state, and was 55% higher. A barrier that rests on an extended curve is rough. Searching 47 defects again, with three times the random moves, found a state that was over 0.1 eV lower at 5 of their 154 stable charges (3%), all in oxides.", "definitions": "Q is the mass-weighted distance along the straight line from the higher charge's minimum (x = 0) to the lower's (x = 1). A charge's relaxation energy is its energy at the other's structure above its own minimum. Its phonon energy is from the cell's curvature along Q about that minimum, and its Huang–Rhys factor counts the phonons in its relaxation. A barrier on the curves is the least classical energy at which the two states meet, with the carrier at its band's edge. Tunnelling or a crossing off the line can make a real activation energy far lower, and a repulsive centre's field adds to it. Marcus's is (released − λ)²/4λ, for the mean relaxation energy λ, where the two are within twofold. A capture is inverted if it releases more than the final charge's relaxation energy. Light's energies are vertical ones, between the level and that band's edge. They're given where they lie in the gap and both charges keep the carrier on the defect, and don't show that it glows. A width is at half height, for a Gaussian. It takes one vibration along the line for all those in the cell, and so is narrower than they would give wherever soft and stiff ones both take part. A cross-section is for direct capture by many phonons alone, into one final structure, and is the coefficient over √(3kT/m), with the density-of-states mass. It leaves out capture through excited or hydrogen-like states, other vibrations, Auger capture and light, so a real one can be far larger. The carrier is taken to be in its band, though many oxides trap holes by themselves. A host's atom between the sites, with an empty site beside it, has sometimes just swung aside by about 1 Å, with its bonds whole. A small v is a vacancy.", "notes_with_values_in_HSE06_unless_they_name_another_method": ["Some of these results are doubtful; see the notes after them."], "band_gap_eV": {"HSE06": 8.11, "DD-r²SCAN": 10.15, "HISS": 9.45, "r²SCAN": 7.15}, "level_above_valence_band_eV": {"HSE06": 4.12, "DD-r²SCAN": 4.99, "HISS": 4.69, "r²SCAN": 3.13}, "distance_between_the_minima_u½Å": {"HSE06": 3.35, "DD-r²SCAN": 3.37, "HISS": 3.41, "r²SCAN": 3.24}, "longest_move_of_an_atom_Å": {"HSE06": 0.54, "DD-r²SCAN": 0.54, "HISS": 0.55, "r²SCAN": 0.52}, "part_of_each_relaxation_energy_from_ions_beyond_the_cell_eV": 0.39, "states": [{"charge": 2, "net_spin_μB": 0, "structure_in_HSE06": "One C lies between the sites, with 3 O at 1.41 to 1.48 Å and 1 Al at 1.98 Å. Of the host's other atoms, these have drawn apart: Al–O from 1.86 to 2.44 Å and O–Al from 1.97 to 2.64 Å.", "relaxation_energy_eV": {"HSE06": 1.94, "DD-r²SCAN": 2.0, "HISS": 2.06, "r²SCAN": 1.77}, "phonon_energy_meV": {"HSE06": 77, "DD-r²SCAN": 79, "HISS": 83, "r²SCAN": 69}, "Huang_Rhys_factor": {"HSE06": 24.0, "DD-r²SCAN": 24.0, "HISS": 24.0, "r²SCAN": 24.0}}, {"charge": 1, "net_spin_μB": 1, "structure_in_HSE06": "One C lies between the sites, with 2 O at 1.37 to 1.44 Å and 1 Al at 1.86 Å. Of the host's other atoms, these have drawn apart: Al–O from 1.86 to 2.58 Å and O–Al from 1.97 to 2.65 Å.", "relaxation_is_a_rough_one_from_an_extended_curve_in": "HSE06, DD-r²SCAN, HISS and r²SCAN", "relaxation_energy_eV": {"HSE06": 5.03, "DD-r²SCAN": 5.56, "HISS": 5.64, "r²SCAN": 4.82}, "phonon_energy_meV": {"HSE06": 57, "DD-r²SCAN": 59, "HISS": 59, "r²SCAN": 58}, "Huang_Rhys_factor": {"HSE06": 85.0, "DD-r²SCAN": 92.0, "HISS": 93.0, "r²SCAN": 81.0}}], "electron_capture": {"reaction": "C_i(+2) + e⁻ → C_i(+1)", "centre": "attractive", "energy_released_eV": {"HSE06": 4.0, "DD-r²SCAN": 5.16, "HISS": 4.75, "r²SCAN": 4.02}, "barrier_rests_on_an_extended_curve_in": "HSE06, DD-r²SCAN, HISS and r²SCAN", "barrier_on_the_curves_eV": {"HSE06": 0.07, "DD-r²SCAN": 0.01, "HISS": 0.04, "r²SCAN": 0.03}, "absorbed_light_that_frees_the_carrier_eV": {"HSE06": 5.94, "DD-r²SCAN": 7.16, "HISS": 6.81, "r²SCAN": 5.79}, "doubts_on_the_cross_section": "A value over 1.1e-13 cm² passes what s-wave scattering allows at 300 K, so it only shows that the capture is very fast.", "direct_multiphonon_cross_section_at_300_K_cm²": {"HSE06": 9.7e-14, "DD-r²SCAN": 4.4e-13, "HISS": 1.9e-13, "r²SCAN": 1.9e-13}, "its_range_among_the_hybrids_in_decades": 0.7, "in_HSE06": {"coupling_eV_per_u½Å": 0.066, "coupling_taken_at": "C_i(+1)", "Sommerfeld_factor_at_300_K": 20.0, "coefficient_at_300_K_cm³_per_s": 1.8e-06, "cross_section_cm²": {"150 K": 1.6e-13, "450 K": 8e-14}, "its_activation_energy_near_300_K_eV": -0.01}}, "hole_capture": {"reaction": "C_i(+1) + h⁺ → C_i(+2)", "centre": "repulsive", "energy_released_eV": {"HSE06": 4.12, "DD-r²SCAN": 4.99, "HISS": 4.69, "r²SCAN": 3.13}, "barrier_on_the_curves_eV": {"HSE06": "not found, as the level stops moving", "DD-r²SCAN": "not found, as the level stops moving", "HISS": "not found, as the level stops moving", "r²SCAN": "not found, as the level stops moving"}, "emitted_light_eV": {"HSE06": 2.18, "DD-r²SCAN": 2.99, "HISS": 2.63, "r²SCAN": 1.36}, "its_width_at_0_K_eV": {"HSE06": 0.58, "r²SCAN": 0.59}, "no_cross_section": "The curves give none."}, "agreement_between_methods": {"the_level_lies": {"in the gap's upper half": "HSE06", "in the gap's lower half": "DD-r²SCAN, HISS and r²SCAN"}, "the_electron's_capture_is": {"not inverted": "HSE06, DD-r²SCAN, HISS and r²SCAN"}, "the_hole's_capture_is": {"inverted": "HSE06, DD-r²SCAN, HISS and r²SCAN"}, "range_of_λ_among_the_hybrids_as_percent_of_its_mean": 10}, "atoms_in_HSE06": {"orbital_that_takes_the_carrier": "By Löwdin's projections at x = 0.4 and one k-point, which can make like atoms differ, it has 61% on C1 (mostly p) and 18% on O3 (mostly p), and 0% on the half of the atoms that is furthest from the defect.", "bonds_and_near_distances_that_change_most_Å_from_+2_to_+1": ["O3–C1 1.480 → 2.405", "Al6–O3 2.462 → 1.964", "Al5–O3 1.993 → 1.867", "Al1–C1 1.981 → 1.862", "O5–Al7 2.067 → 1.951", "Al2–O4 1.851 → 1.966"], "columns": "atom | place at x = 0, in Å from the defect's middle | move to x = 1, in Å | moments at x = 0 and 1, in μB | Bader charges likewise", "nearest_atoms": ["C1 | 0.00 0.00 0.00 | 0.06 -0.28 -0.29 | 0.00 0.57 | 0.90 0.39", "O1 | 1.22 -0.03 -0.70 | 0.11 -0.07 -0.06 | 0.00 0.10 | -1.49 -1.53", "O2 | 0.06 -1.12 0.93 | 0.03 -0.02 -0.06 | 0.00 0.07 | -1.47 -1.50", "O3 | 0.09 1.13 0.95 | 0.15 0.33 0.40 | 0.00 0.05 | -1.46 -1.71", "Al1 | -1.00 0.04 -1.71 | -0.04 -0.03 -0.06 | 0.00 0.04 | 2.57 2.56", "Al2 | -0.82 0.00 2.26 | 0.09 0.10 -0.11 | 0.00 0.02 | 2.59 2.59", "Al3 | 1.84 1.55 -0.04 | -0.08 -0.05 0.09 | 0.00 0.02 | 2.59 2.59", "Al4 | 1.93 -1.38 0.45 | 0.04 -0.01 0.00 | 0.00 0.01 | 2.59 2.58", "Al5 | -0.81 2.80 0.33 | 0.07 -0.04 0.11 | 0.00 0.01 | 2.59 2.59", "Al6 | 1.79 1.33 2.71 | -0.10 0.05 -0.05 | 0.00 0.00 | 2.58 2.59", "O4 | -1.43 -1.30 3.43 | 0.01 0.03 -0.04 | 0.00 0.00 | -1.73 -1.72", "O5 | 0.92 2.79 3.40 | 0.03 0.07 0.08 | 0.00 0.00 | -1.72 -1.72", "Al7 | 1.67 4.11 4.79 | -0.01 0.00 0.00 | 0.00 0.00 | 2.59 2.59"]}, "curves_in_HSE06": {"columns": "x | Q in u½Å | the cell's energy in eV above its own minimum, of C_i(+2) | of C_i(+1). Brackets mark a point that the curve leaves out, as one charge's electrons are changing their state there or before it, and a dash one that wasn't obtained.", "points": ["-0.40 | -1.32 | 2.681 | (6.389)", "-0.32 | -1.07 | 1.452 | (5.163)", "-0.23 | -0.77 | 0.610 | (4.319)", "-0.20 | -0.67 | 0.423 | (4.131)", "0.00 | 0.00 | 0.000 | (3.686)", "0.20 | 0.67 | 0.178 | 3.041", "0.40 | 1.34 | 0.485 | 1.664", "0.60 | 2.01 | 0.799 | 0.715", "0.80 | 2.68 | 1.132 | 0.175", "1.00 | 3.35 | 1.546 | 0.000", "1.18 | 3.94 | 2.048 | 0.139", "1.37 | 4.58 | 2.795 | 0.607", "1.56 | 5.22 | 3.807 | 1.414", "1.75 | 5.85 | 5.175 | 2.621"]}, "repeats": {"HSE06_in_80_sites_at_one_k_point": {"note": "A relaxation energy is a rough one, from an extended curve.", "level_above_valence_band_eV": 4.15, "distance_u½Å": 3.27, "relaxation_energies_eV": [1.95, 5.01], "barriers_eV": {"electron": 0.07, "hole": "not found, as the level stops moving"}}, "HSE06_in_380_sites_at_one_k_point": {"note": "A relaxation energy is a rough one, from an extended curve.", "level_above_valence_band_eV": 4.11, "distance_u½Å": 3.38, "relaxation_energies_eV": [1.94, 5.05], "barriers_eV": {"electron": 0.07, "hole": "not found, as the level stops moving"}, "cross_sections_at_300_K_cm²": {"electron": 1.3e-13}}}, "host_crystal": {"primitive_cell_Å": ["-4.7596 0.0000 0.0000", "2.3798 -4.1219 0.0000", "-2.3798 1.3740 4.3321"], "supercell_matrix": [[-2, -3, -1], [0, 2, -1], [3, 0, -1]], "nearest_image_Å": 12.7, "means_over_directions_in_r²SCAN": {"optical_permittivity": 3.1, "static_permittivity": 10.1, "mean_longitudinal_optical_phonon_meV": 108}, "masses_of_one_band_and_valley_in_HSE06": {"electron": {"density_of_states": 0.38, "harmonic_mean": 0.38}, "hole": {"density_of_states": 2.1, "harmonic_mean": 0.9}}}, "notes_on_the_results": {"notes_with_values_in_HSE06_unless_they_name_another_method": ["This C_i(+2) lies 0.03 eV above the lowest that was found at that charge. The level between the two charges' lowest states is at 4.14 eV from the valence band's edge.", "The search for starts, in HSE06 or r²SCAN, met a state well under its own lowest C_i(+2), at this charge or another, in which the host had rearranged further or another defect had formed. That state wasn't taken as a start.", "C_i(+1) is never the lowest charge (a negative U), by at least 0.06 eV: +2 and 0 are equal at 4.09 eV from the valence band's edge.", "When the lowest C_i(+2) was given an electron, it relaxed to a state 2.81 eV above the lowest C_i(+1).", "In HSE06, DD-r²SCAN, HISS and r²SCAN the level stops moving along the line before it reaches the valence band. An excited state, which an extended curve may follow, or other motions could still take it there, so this doesn't show that holes are captured slowly."]}, "run_times": ["HSE06 relaxation and search for lower electronic states in our DFT code, 4 runs (191 atoms): 17 to 25 s each on one H200.", "HSE06 in our DFT code: both charges' relaxations, the points of both curves, and the searches for lower electronic states (191 atoms): 147 s on one H100.", "HSE06 relaxation of the perfect supercell, and band edges in the primitive cell, in our DFT code, 3 runs (80 to 380 atoms): 9 to 22 s each on one H200.", "HSE06 electron–phonon couplings with the band edges in our DFT code, 2 runs (191 to 381 atoms): 75 to 236 s each on one H200.", "DD-r²SCAN in our DFT code: both charges' relaxations, the points of both curves, and the searches for lower electronic states (191 atoms): 210 s on one H200.", "DD-r²SCAN relaxation of the perfect supercell, and band edges in the primitive cell, in our DFT code (190 atoms): 14 s on one H200.", "HISS in our DFT code: both charges' relaxations, the points of both curves, and the searches for lower electronic states (191 atoms): 188 s on one H200.", "HISS relaxation of the perfect supercell, and band edges in the primitive cell, in our DFT code (190 atoms): 28 s on one H200.", "r²SCAN in our DFT code: both charges' relaxations, the points of both curves, and the searches for lower electronic states (191 atoms): 675 s on 32 vCPUs (AMD EPYC).", "r²SCAN relaxation of the perfect supercell, and band edges in the primitive cell, in our DFT code (190 atoms): 12 s on 32 vCPUs (AMD EPYC).", "HSE06 in our DFT code: both charges' relaxations, the points of both curves, and the searches for lower electronic states, 2 runs (81 to 381 atoms): 65 to 383 s each on one H200."]}